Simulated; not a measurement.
{"formula": "SmOF", "space_group": "R-3m", "property": "band gap", "method": {"name": "HSE06, without phonons or spin–orbit coupling", "program": "our DFT code"}, "notes": ["HSE06's band edges were sought on its k-mesh, at points where the ground state's bands lie at or near their edges, and where its own levels pointed to a narrower gap. So a place that symmetry doesn't fix is usually taken from those bands, and is only rough.", "Real 4f levels can lie within the gap, and absorb light below it.", "Coordinates of k are in the reciprocal axes of the conventional cell.", "The remaining notes are on the crystal's structure and ground state.", "Sm is calculated as trivalent, with its 4f electrons held in the core, so their moment and levels are left out. Its PAW file is pslibrary's, regenerated with an added f projector that was set by agreement with VASP.", "Sm's empty 4f level may really lie below the conduction band, and narrow the gap."], "structure": {"cell": {"a": 3.898, "c": 19.401}, "sites": [["Sm", "6c", 0, 0, 0.2419], ["O", "6c", 0, 0, 0.1215], ["F", "6c", 0, 0, 0.3697]], "relaxed_in": "r²SCAN", "starting_structure": "a calculated one from the Materials Project"}, "values": {"band_gap_eV": 6.24, "gap_type": "direct", "valence_top_at": "near k = (0.34, 0.34, 0)", "conduction_bottom_at": "near k = (0.34, 0.34, 0)", "least_direct_gap_eV": 6.24}, "ground_state": {"method": "r²SCAN", "program": "our DFT code", "energy_above_hull_meV_per_atom": 0, "band_gap_eV": 5.14, "magnetic_order_without_4f_moments": "none"}, "notes_on_the_results": {"notes": ["The valence bands are as high at a point near k = (0.33, 0.33, 0.5), to within 0.01 eV."], "on_the_method": {"known_error": "In our tests on 19 crystals other than halides to which it gave over 6 eV, HSE06 missed the measured gap, mostly an edge of absorption, by 0.65 eV on average, and was usually too narrow."}}, "run_times": {"this_property": ["Our DFT code, HSE06 single point with band energies (6 atoms, 64 k-points, bands at 3 k-points): 26 s on 16 vCPUs (AMD EPYC)."]}}